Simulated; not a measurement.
{"formula": "AgCl", "space_group": "Fm-3m", "property": "the gap and the moments in a hybrid functional", "method": {"name": "a hybrid functional, starting from the crystal as relaxed in r²SCAN", "program": "dft", "settings": {"hybrid": "r2SCANh"}, "run_in": "r²SCANh", "as_run": ["The DFT code calculated the crystal as relaxed in r²SCAN, with no atom moved, in r²SCANh, which has 10% exact exchange at every range, with the rest of exchange and correlation from r²SCAN."], "in_general": "Bands and any moments are made self-consistent in the hybrid from the ground state's magnetic order, with atoms held and without spin–orbit coupling. The less a crystal screens, the more exact exchange it needs. In our tests against 125 nonmagnetic solids' measured gaps, HSE06 was mostly nearer where PBE0 gave under 5 eV, which averaged 0.5 too wide. PBE0 was nearer above. Beyond 6.5 eV both fell short. The DFT code gives the levels and the moments, and our own scripts find the band edges among them."}, "notes": ["The DFT code calculated the crystal as relaxed in r²SCAN, with no atom moved, in r²SCANh, which has 10% exact exchange at every range, with the rest of exchange and correlation from r²SCAN."], "structure": {"cell": {"a": 5.545}, "sites": [["Ag", "4a", 0, 0, 0], ["Cl", "4b", 0.5, 0.5, 0.5]], "relaxed_in": "r²SCAN", "starting_structure": "a measured one from the Crystallography Open Database"}, "values": {"band_gap_by_r²SCANh_in_eV": 2.27}, "notes_on_the_results": {"notes": ["Band gap (r²SCANh): 2.27 eV, indirect, from L to Γ. The least direct gap is 4.39 eV, at a point near k = (0.11, 0.11, 0). r²SCAN's own gap is 1.48 eV, and its least direct gap is 3.56 eV. Here k is in the reciprocal axes of the conventional cell."]}, "run_times": {"this_calculation": ["r²SCANh single point with band energies (2 atoms, 7×7×7 k-mesh, bands at 2 k-points): 9 s on 16 vCPUs (Intel Xeon)."]}}